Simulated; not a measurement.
{"formula": "Fe2NiAuN", "space_group": "P4/mmm", "property": "band gap", "method": {"name": "HSE06, without phonons or spin–orbit coupling", "program": "dft", "known_error": "In our tests HSE06 left no gap in two magnets that are measured to have one of about 1 eV or more."}, "notes": ["The calculation keeps the crystal's symmetry, so it could miss a gap that needs orbitals or charges to order, or atoms to pair.", "The remaining notes are on the crystal's structure and ground state.", "r²SCAN can give a metal moments that are too large, or that the real one lacks, and can choose the wrong order."], "caution": "Some of these results are doubtful; see the notes after them.", "values": {"band_gap_eV": 0.0}, "structure": {"cell": {"a": 3.892, "c": 3.858}, "sites": [["Fe", "2e", 0, 0.5, 0.5], ["Ni", "1a", 0, 0, 0], ["Au", "1c", 0.5, 0.5, 0], ["N", "1b", 0, 0, 0.5]], "relaxed_in": "r²SCAN", "starting_structure": "a calculated one from the Alexandria database"}, "ground_state": {"method": "r²SCAN", "program": "dft", "energy_above_hull_meV_per_atom": 5, "band_gap_eV": 0.0, "band_gap_with_spin_orbit_eV": 0.0, "magnetic_order": "antiferromagnetic"}, "notes_on_the_results": {"notes": ["HSE06's state is the lower of two that were found with the d or f orbitals filled differently, by 5 meV per atom.", "The remaining notes are on the crystal's structure and ground state.", "In its magnetic order, a distortion strains the crystal by up to 2.7%, which is averaged out in the structure that is given."]}, "run_times": {"this_property": ["HSE06 single point with band energies (10 atoms, 5×5×5 k-mesh, bands at 11 k-points, spin-polarised): 9.3 min on 16 vCPUs (AMD EPYC).", "PBEsol+U single point (10 atoms, 3×3×3 k-mesh, spin-polarised): 8 s on 4 vCPUs (AMD EPYC).", "PBEsol+U search for the lowest filling of the orbitals (10 atoms, 3×3×3 k-mesh, spin-polarised, light settings): 86 s on 4 vCPUs (AMD EPYC).", "PBEsol+U single point (10 atoms, 3×3×3 k-mesh, spin-polarised): 8 s on 4 vCPUs (AMD EPYC).", "HSE06 single point with band energies (10 atoms, 5×5×5 k-mesh, bands at 11 k-points, spin-polarised): 2.6 min on 16 vCPUs (AMD EPYC).", "Together these used 3.3 vCPU-hours."]}}